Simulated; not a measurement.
{"formula": "La2ScAu4Al3", "space_group": "P-4m2", "property": "orbital make-up of the electronic states", "method": {"name": "r²SCAN, with Löwdin's projections of the states", "program": "our DFT code", "known_error": "In our tests on 61 crystals, our DFT code and VASP agreed within 0.05 eV on a centre and 1 point on a share nine times in ten, but another choice of orbitals often changes a share by 10 to 60% of itself, and typically moves a centre by 0.1 eV, or by 0.3 for an early metal's d and 0.7 for a metal's p."}, "notes": ["Our DFT code projects the states on free atoms' orbitals, made orthogonal by Löwdin's method, and our own script averages over energy, so counts and shares are approximate.", "A shell's centre is the mean energy of the middle 80% of its filled states, over all its element's atoms, and its marks are the means around their 10% and 90% points. Its count includes its share of the bonds, so a formally empty shell has one too.", "Energies are from the Fermi level, and states are counted down to −12 eV, or −17 for La 5d, Sc 3d and Al 3p. A shell may have gaps between its marks, so its centre is a mean and needn't be a level. Weight in a distant band can pull a mark far out, and the centre too.", "Densities of states are of both spins, and are converged to about 5%, except beside narrow peaks and in dips. Those at the Fermi level are averaged over about 0.1 eV, so beside a steep edge they take in its tail.", "The rest of the states lies in shells that aren't named, such as most elements' outer s, or in no orbital, as between the atoms. Most metals' empty p shells aren't projected on, so their neighbours' counts and shares take in part of that weight.", "The d shells of La and Sc are wide enough to take in part of the neighbours' states, so their weight in the filled states and at the Fermi level can be too high.", "The f shell of La is empty in the free atom, so its count is mixed in from other states, and its weight in the filled states and at the Fermi level depends much on the projection.", "These states are calculated without spin–orbit coupling, which would split Au 5d."], "structure": {"cell": {"a": 4.535, "c": 10.557}, "sites": [["La", "2g", 0, 0.5, 0.2632], ["Sc", "1a", 0, 0, 0], ["Au", "1c", 0.5, 0.5, 0.5], ["Au", "1d", 0, 0, 0.5], ["Au", "2g", 0, 0.5, 0.8601], ["Al", "1b", 0.5, 0.5, 0], ["Al", "2g", 0, 0.5, 0.6236]], "relaxed_in": "r²SCAN", "starting_structure": "a calculated one from the Alexandria database"}, "values": {"filled_shells": {"La 5d": {"electrons_per_atom": 2.2, "centre_eV": -2.12, "lower_mark_eV": -6.3, "upper_mark_eV": -0.2}, "La 4f": {"electrons_per_atom": 0.1, "centre_eV": -1.89, "lower_mark_eV": -5.5, "upper_mark_eV": -0.1}, "Sc 3d": {"electrons_per_atom": 1.8, "centre_eV": -2.11, "lower_mark_eV": -5.7, "upper_mark_eV": -0.2}, "Au 5d": {"electrons_per_atom": 9.5, "centre_eV": -5.33, "lower_mark_eV": -6.2, "upper_mark_eV": -4.3}, "Al 3p": {"electrons_per_atom": 2.4, "centre_eV": -2.73, "lower_mark_eV": -6.2, "upper_mark_eV": -0.4}}, "states_at_the_fermi_level_per_eV_per_atom": 0.6, "mean_states_per_eV_per_atom_in_ranges_from_the_fermi_level": {"−1.5 to 0 eV": 0.6, "−0.3 to 0 eV": 0.73, "0 to 0.3 eV": 0.74, "0 to 1.5 eV": 0.49}, "shares_at_the_fermi_level_percent": {"La 5d": 36, "Al 3p": 24, "Sc 3d": 16, "Au 5d": 5, "La 4f": 4, "the rest": 15}, "states_at_the_fermi_level_per_eV_per_atom_of_its_element": {"La 5d": 1.07, "La 4f": 0.11, "Sc 3d": 0.95, "Au 5d": 0.08, "Al 3p": 0.48}}, "ground_state": {"method": "r²SCAN", "program": "our DFT code", "energy_above_hull_meV_per_atom": 42, "magnetic_order": "none"}, "notes_on_the_results": {"notes": ["Within 1.5 eV of the Fermi level the density of states, per eV and atom and averaged over about 0.1 eV, is highest (0.92) at the upper end of that range. Within 1.5 eV of the Fermi level it is lowest (0.19) at +0.95 eV."]}, "run_times": {"this_property": ["Our DFT code, r²SCAN single point with density of states (10 atoms, 256 k-points, 1,575-point k-mesh for the density of states): 35 s on 16 vCPUs (AMD EPYC)."]}}